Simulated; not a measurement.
{"formula": "Ba2As2Se5", "space_group": "Cc", "property": "Bader charges", "method": {"name": "r²SCAN+rVV10, with Bader's analysis of the density", "program": "our DFT code", "known_error": "In our tests on over 100 crystals, our DFT code's and VASP's mean charges of an element differed by 0.01 e in the median, and by about 0.3 e at most, in perchlorates, where our DFT code's match a calculation with all the electrons."}, "notes": ["Sites are numbered by element in the order of the structure's list, and are given only where an element's atoms differ by 0.05 e or more.", "A Bader charge is not an oxidation state: in a salt it's usually smaller, and in an alloy it also counts how the atoms share the space.", "Our own script averages the atoms' charges, and gives any maximum of the density on a bond between two like atoms of a non-metal or metalloid to those atoms.", "Electrons between the atoms, as in an electride, count as an atom's unless the density has a maximum there."], "caution": "The crystal's structure or ground state is in some doubt; see the notes after the results.", "values": {"mean_charges_e": {"Ba": 1.49, "As": 0.52, "Se": -0.8}, "charges_of_unlike_sites_e": {"Se1": -0.86, "Se2": -0.85, "Se3": -0.88, "Se4": -0.63, "Se5": -0.8}, "mean_basin_volumes_Å3": {"Ba": 29.1, "As": 21.6, "Se": 35.6}}, "structure": {"cell": {"a": 23.194, "b": 7.164, "c": 7.18, "beta": 106.47}, "sites": [["Ba", "4a", 0, 0.2412, 0], ["Ba", "4a", 0.1993, 0.2565, 0.1728], ["As", "4a", 0.1189, 0.2484, 0.5737], ["As", "4a", 0.3616, 0.3326, 0.9321], ["Se", "4a", 0.0959, 0.5, 0.3389], ["Se", "4a", 0.0986, 0.0025, 0.8405], ["Se", "4a", 0.2269, 0.2492, 0.6844], ["Se", "4a", 0.3521, 0.3554, 0.2982], ["Se", "4a", 0.462, 0.2573, 0.9701]], "relaxed_in": "r²SCAN+rVV10", "starting_structure": "a calculated one from the Alexandria database"}, "ground_state": {"method": "r²SCAN+rVV10", "program": "our DFT code", "energy_above_hull_meV_per_atom": 109, "magnetic_order": "none"}, "notes_on_the_results": {"notes": ["The basins leave out 2% of the cell, where the density is under 0.001 electrons per bohr³.", "The remaining notes are on the crystal's structure and ground state.", "The crystal lies 109 meV per atom above another structure of this formula, a measured one (COD 1518077) in space group P2_1."]}, "run_times": {"this_property": ["Our DFT code, r²SCAN+rVV10 single point with Bader charges (18 atoms, 147 k-points): 99 s on 16 vCPUs (Intel Xeon)."]}}